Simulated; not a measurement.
{"formula": "K2Sn2O3", "space_group": "I2_13", "property": "large polarons", "method": {"name": "r²SCAN, by Fröhlich's model and Feynman's solution of it, from the band masses, the Born charges and the vibrations at Γ", "program": "dft", "known_error": "In our tests on six simple semiconductors and halides, the electrons' coupling lay within 20% of the value that follows from measurements in five (listed by Devreese, arXiv:cond-mat/0004497) and was half of it in CuCl (whose measured phonon we took from memory), and holes, edges of d or f bands and compounds of Pb, Bi or Po weren't tested."}, "notes": ["Spin–orbit coupling is left out. Where an edge is made of the levels of Sn, other than s levels, it can change that carrier's mass severalfold, and the other values change with the mass.", "Masses are in electron masses, at the polar phonons' energy from each band edge, and α is the Fröhlich coupling. The model leaves out short-range forces, which can trap a carrier whatever its α.", "Here k is in the reciprocal vectors of the cell that is given.", "The remaining notes are on the crystal's structure and ground state.", "The gap in r²SCAN is typically 20 to 30% too narrow, by our tests."], "structure": {"cell": {"a": 8.362}, "sites": [["K", "8a", 0.0093, 0.0093, 0.0093], ["Sn", "8a", 0.2449, 0.2449, 0.2449], ["O", "12b", 0.2668, 0, 0.25]], "relaxed_in": "r²SCAN", "starting_structure": "a calculated one from the Materials Project"}, "values": {"electron_frohlich_coupling": 1.88, "electron_polaron_binding_meV": 93, "electron_polaron_mass_m_e": 1.4, "hole_frohlich_coupling": 0.942, "hole_polaron_binding_meV": 46, "hole_polaron_mass_m_e": 0.3, "mean_longitudinal_polar_phonon_meV": 48}, "ground_state": {"method": "r²SCAN", "program": "dft", "energy_above_hull_meV_per_atom": 0, "magnetic_order": "none"}, "notes_on_the_results": {"notes": ["ε∞ is 4.58 and ε₀ is 8.85, and 1/ε∞ − 1/ε₀, as a mean over directions, is 0.105. The longitudinal polar modes that screen most lie between 18 and 87 meV. One mean stands for them only roughly.", "Electrons, at a point near k = (0.83, 0, 0): the conductivity mass is 0.88, and α uses ⟨√m⟩² = 1.0. Summed over the polar modes, α is 1.88, and with a mean phonon of 48 meV the length √(ħ/2mω) is 8.8 Å. The polaron is bound by 93.0 meV, and its mass is 1.4. With the band's anisotropy, the coupling is taken to add to the polaron's mass as α = 2.34 would in a round band. By direction and band, the masses run from about 0.55 to 3.8 or more, so one mass stands for them only roughly. At H the conduction bands are within 0.05 eV of this edge, which a parabola with that conductivity mass wouldn't be, so the electrons' values are rough.", "Holes, at H: the conductivity mass is 0.26, and α uses ⟨√m⟩² = 0.26. Summed over the polar modes, α is 0.94, and with a mean phonon of 48 meV the length √(ħ/2mω) is 17.5 Å. The polaron is bound by 46.1 meV, and its mass is 0.30."]}, "run_times": {"this_property": ["r²SCAN DFPT Γ-point phonons, permittivity and Born charges with their ground state (14 atoms, 4×4×4 k-mesh, further k-points of its own for the field's response): 67 s on 16 vCPUs (Intel Xeon).", "r²SCAN single point with band energies, 2 runs (14 atoms, 32 k-points): 18 s (bands at 56 k-points) and 21 s (bands at 99 k-points) on 16 vCPUs (Intel Xeon).", "r²SCAN single point with band energies (14 atoms, 32 k-points, bands at 1 k-point): 20 s on 4 vCPUs (Intel Xeon).", "Together these used 30 vCPU-minutes."]}}